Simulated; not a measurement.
{"formula": "Ba3Cr2O8", "space_group": "R-3m", "property": "the electronic and static permittivities, Born charges and optical vibrations at Γ", "method": {"name": "the dielectric response, starting from the crystal as relaxed in PBE0", "program": "our DFT code", "as_run": ["Our DFT code calculated the response to a field and the vibrations at Γ by perturbation theory in PBE0, for the relaxed crystal, in its magnetic order and averaged over that order's domains. The force constants come from a coarser k-mesh than usual, on which soft polar vibrations come out too soft."], "in_general": "Perturbation theory gives the electronic permittivity and, except in most magnets, the Born charges. Where it can't take the ground state's functional, another stands in. Harmonic vibrations give the ions' part. Against measurements, r²SCAN's electronic permittivity was typically 5% off (HSE06's 2%), at worst 31% high or 66% low, and the top frequency 3%. Across 120 crystals, r²SCAN's static permittivity was typically 4% off below 20, and 21% above. Our DFT code gives the electrons' response and force constants. A repeat uses VASP. Our own scripts take slopes where runs give only forces or Berry phases, impose symmetry and sum rules, find the modes, and apply Gonze and Lee's formulas."}, "caution": "Some of these results are doubtful; see the notes after them.", "values": {"electronic_permittivity": null, "static_permittivity": null, "refractive_index": null, "birefringence": null, "lowest_optical_vibration_at_Γ_in_cm⁻¹": null, "highest_vibration_at_Γ_without_the_longitudinal_shift_in_cm⁻¹": null, "highest_vibration_at_Γ_with_the_longitudinal_shift_in_cm⁻¹": null}, "structure": {"cell": {"a": 5.759, "c": 21.302}, "sites": [["Ba", "3a", 0, 0, 0], ["Ba", "6c", 0, 0, 0.2062], ["Cr", "6c", 0, 0, 0.4069], ["O", "6c", 0, 0, 0.3287], ["O", "18h", 0.1595, 0.8405, 0.5662]], "relaxed_in": "PBE0", "starting_structure": "a measured one from the Crystallography Open Database"}, "notes_on_the_results": {"notes": ["Our DFT code calculated the response to a field and the vibrations at Γ by perturbation theory in PBE0, for the relaxed crystal, in its magnetic order and averaged over that order's domains. The force constants come from a coarser k-mesh than usual, on which soft polar vibrations come out too soft.", "This tool's values are printed only as calculated, and are too unsure to count as results. It has a soft vibration that may be polar, which may need a finer k-mesh than is used for a cell of this size.", "Electronic permittivity ε∞, with the ions held: 3.65 in the plane of a and b and 3.69 along c, with a mean of 3.66. Well below the gap and above the vibrations, the mean gives a refractive index of 1.914, and the birefringence is 0.009, with the higher index for a field along c.", "Born charges in e, as means over directions: Ba1 +2.74 (principal values +2.38, +2.92 and +2.92), Ba2 +3.06 (principal values +2.84, +2.84 and +3.49), Cr +3.62, O1 −1.90 (principal values −3.58, −1.06 and −1.06), O2 −2.05 (principal values −3.40, −1.38 and −1.37).", "The static permittivity is too unsure to count as a result. A polar vibration, at 26 cm⁻¹, is too near zero to tell whether the crystal would distort, since for such a vibration a real frequency under 60 cm⁻¹ can't be told from an imaginary one. As calculated, the static permittivity would be 53.5 in the plane of a and b and 11.8 along c, with a mean of 39.6. The polar vibrations' mean frequency, weighted by what each adds and taken over inverse squares, is only roughly 31 cm⁻¹.", "Optical vibrations at Γ, without the longitudinal shift, run from 26 to 889 cm⁻¹, and number 36. The lowest one's kinetic energy is 62% Ba and 35% O, and the highest one's 95% O. With the field that a long polar wave brings, the highest frequency in any direction is 944 cm⁻¹, and that vibration's kinetic energy is 76% O and 24% Cr."], "on_the_method": {"caveats": ["This tool's values are printed only as calculated, and are too unsure to count as results. It has a soft vibration that may be polar, which may need a finer k-mesh than is used for a cell of this size.", "The static permittivity is too unsure to count as a result. A polar vibration, at 26 cm⁻¹, is too near zero to tell whether the crystal would distort, since for such a vibration a real frequency under 60 cm⁻¹ can't be told from an imaginary one."]}}, "run_times": {"this_calculation": ["Our DFT code, PBE0 DFPT Γ-point phonons with their ground state (26 atoms, 9 k-points, spin-polarised): 2.2 h on 32 vCPUs (AMD EPYC).", "Our DFT code, PBE0 single point (26 atoms, 24 k-points, spin-polarised): 9.1 min on 16 vCPUs (AMD EPYC).", "Our DFT code, PBE0 DFPT permittivity and Born charges with their ground state (26 atoms, 24 k-points, spin-polarised): 37 min on 32 vCPUs (AMD EPYC).", "Together these used 92 vCPU-hours."]}}